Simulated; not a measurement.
{"formula": "CsBa2Nb3O10", "space_group": "P4/mmm", "property": "electronic permittivity and Born charges", "method": {"name": "HSE06 perturbation theory, with the ions held, on the structure from r²SCAN", "program": "dft", "known_error": "In our tests of HSE06 on 19 crystals without moments, the electronic permittivity was typically 2% from the measured one, and at worst 35% too low."}, "notes": ["The indices and the reflectance, at normal incidence, hold well below the gap and above the vibrations, and the polarisability is by Clausius and Mossotti's relation. A single permittivity is a mean over directions, and the single index and the reflectance follow from the mean electronic permittivity. The principal indices are listed lowest first, and the birefringence is their spread.", "Tensors have x along a and y in the plane of a and b, and a Born tensor is that of the atom at its site's listed position, with a row for each direction of the field. An element's sites are numbered in the structure's order.", "The structure's stability wasn't tested in HSE06.", "The remaining notes are on the crystal's structure and ground state.", "The gap in r²SCAN is typically 20 to 30% too narrow, by our tests."], "structure": {"cell": {"a": 3.977, "c": 15.78}, "sites": [["Cs", "1a", 0, 0, 0], ["Ba", "2g", 0, 0, 0.3566], ["Nb", "1d", 0.5, 0.5, 0.5], ["Nb", "2h", 0.5, 0.5, 0.2101], ["O", "2e", 0, 0.5, 0.5], ["O", "2h", 0.5, 0.5, 0.0991], ["O", "2h", 0.5, 0.5, 0.3755], ["O", "4i", 0, 0.5, 0.2349]], "relaxed_in": "r²SCAN", "starting_structure": "a measured one from the Crystallography Open Database"}, "values": {"electronic_permittivity": 4.14, "refractive_index": 2.03, "principal_refractive_indices": [1.95, 2.075, 2.075], "birefringence": 0.126, "reflectance_below_the_gap": 0.116, "electronic_polarisability_Å3_per_formula_unit": 30.5, "electronic_permittivity_tensor": [[4.31, 0, 0], [0, 4.31, 0], [0, 0, 3.8]], "born_charges_e": [{"site": "Cs", "mean": 1.54, "tensor": [[1.35, 0, 0], [0, 1.35, 0], [0, 0, 1.9]]}, {"site": "Ba", "mean": 2.62, "tensor": [[2.72, 0, 0], [0, 2.72, 0], [0, 0, 2.4]]}, {"site": "Nb1", "mean": 7.37, "tensor": [[8.24, 0, 0], [0, 8.24, 0], [0, 0, 5.63]]}, {"site": "Nb2", "mean": 6.5, "tensor": [[7.18, 0, 0], [0, 7.18, 0], [0, 0, 5.12]]}, {"site": "O1", "mean": -3.1, "tensor": [[-6.23, 0, 0], [0, -1.83, 0], [0, 0, -1.26]]}, {"site": "O2", "mean": -1.92, "tensor": [[-1.09, 0, 0], [0, -1.09, 0], [0, 0, -3.56]]}, {"site": "O3", "mean": -2.63, "tensor": [[-2.14, 0, 0], [0, -2.14, 0], [0, 0, -3.59]]}, {"site": "O4", "mean": -2.96, "tensor": [[-5.61, 0, 0], [0, -1.82, 0], [0, 0, -1.44]]}]}, "ground_state": {"method": "r²SCAN", "program": "dft", "energy_above_hull_meV_per_atom": 0, "magnetic_order": "none"}, "run_times": {"this_property": ["HSE06 single point (16 atoms, 32 k-points): 13 s on 16 vCPUs (AMD EPYC).", "HSE06 DFPT permittivity and Born charges with their ground state (16 atoms, 32 k-points, further k-points of its own for the field's response): 67 s on 16 vCPUs (AMD EPYC).", "Together these used 21 vCPU-minutes."]}}